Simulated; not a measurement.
{"formula": "MgAtBr", "space_group": "C2/m", "property": "electric field gradients and quadrupole couplings", "method": {"name": "r²SCAN+rVV10", "program": "dft", "known_error": "In our tests on 74 crystals, 83 quadrupole couplings of various elements lay typically 10% from the measured ones, and within 25% four times in five, though small ones can be far off."}, "notes": ["The gradients are for atoms at rest. Vzz is the tensor's principal value of largest size. A coupling is the size of eQVzz/h, for the isotope's tabulated quadrupole moment Q (Stone, IAEA, INDC(NDS)-0833, 2021).", "Spin–orbit coupling is left out, which can move the gradients at and beside At. In our tests it moved some heavy elements' by next to nothing, and Bi's in Bi₂Se₃ by over half.", "We haven't compared a gradient at At with measurement, so the known error doesn't cover it.", "The remaining notes are on the crystal's structure and ground state.", "Nearly all the compounds of At from which the hull is built are copies of like elements' compounds, so a missing competing phase is likelier than usual.", "Spin–orbit coupling, left out unless a result names it, is strong in At. In our r²SCAN tests it raised four astatides' formation energies by 0.2 eV per At atom, lowered KAtF₄'s by as much, and narrowed the astatides' gaps by up to 0.9 eV.", "The gap in r²SCAN+rVV10 is typically 20 to 30% too narrow, by our tests.", "With spin–orbit coupling a gap in r²SCAN+rVV10 is usually too narrow, so it needn't be nearer the real one than the gap without."], "structure": {"cell": {"a": 14.638, "b": 4.096, "c": 6.951, "beta": 112.12}, "sites": [["Mg", "4i", 0.2504, 0, 0.2601], ["At", "4i", 0.1156, 0, 0.8123], ["Br", "4i", 0.3547, 0, 0.6687]], "relaxed_in": "r²SCAN+rVV10", "starting_structure": "a guess, made by putting other elements into another crystal's structure, with its cell estimated from like compounds, by learned potentials and a fit to DFT's volumes"}, "values": {"sites": {"Mg": {"Vzz_1e21_V_per_m2": -0.199, "asymmetry": 0.66, "isotope": "25Mg", "quadrupole_coupling_size_MHz": 0.955, "highest_NQR_line_MHz": 0.268}, "At": {"Vzz_1e21_V_per_m2": -7.4, "asymmetry": 0.64}, "Br": {"Vzz_1e21_V_per_m2": -6.03, "asymmetry": 0.56, "Vzz_axis": "at 63° to its shortest bond (to Mg)", "isotope": "79Br", "quadrupole_coupling_size_MHz": 45.0, "highest_NQR_line_MHz": 23.7}}}, "ground_state": {"method": "r²SCAN+rVV10", "program": "dft", "energy_above_hull_meV_per_atom": 18, "magnetic_order": "none"}, "notes_on_the_results": {"notes": ["By Löwdin's projections, Br's p orbital along the axis of Vzz holds 1.93 electrons, and the two across it 1.89 each on average. These counts move charge from anions to cations, so they compare only between sites with like neighbours, and to about 0.03 electron. In our tests an imbalance of under 0.2 electron followed the gradient poorly."]}, "run_times": {"this_property": ["r²SCAN+rVV10 single point with electric field gradients (6 atoms, 192 k-points): 24 s on 4 vCPUs (Intel Xeon).", "r²SCAN+rVV10 single point (6 atoms, 192 k-points): 19 s on 4 vCPUs (AMD EPYC).", "Together these used 2.9 vCPU-minutes."]}}